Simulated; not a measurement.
{"property": "core-level binding energies and their shifts (XPS)", "surface": "hydroxylated monoclinic HfO₂(-111), with 2.3 terminal OH and 2.3 bridging OH per nm²", "species": "Si(nPr)Cl3 (trichloro(propyl)silane), after a reaction on the surface. It is split into C3H7Cl2Si (bonded to the surface's Hf and O) and Cl (bonded to the surface's Hf). Within the adsorbate 1 Si–Cl bond opened. Within the slab 1 O–H bond opened and 1 O–H bond formed.", "structure_from": "r²SCAN+rVV10 in our DFT code relaxed it, after a search with a learned potential. That search was for the whole adsorbate and met this product on the way, so other products may lie lower, and the barrier to it wasn't calculated. In that functional it lies at -2.57 eV from the clean slab and the free adsorbate.", "series": ["Core levels of the products of the adsorption of Si(nPr)Cl3 on hydroxylated crystalline oxides, changing the oxide", "Core levels of the products of the adsorption of Si(nPr)Cl3 on the metals, nitrides and oxides that meet in selective deposition, changing the surface"], "slab": "The slab was cut from the bulk crystal, with 3 trilayers, of which the lowest is held. Water was split on it, at places that were sought with the learned potential PET-MAD and ranked in r²SCAN+rVV10. Its back has the same ending, which is held too. Here its cell has 19 H, 78 O, 36 Hf, Si, 3 C and 3 Cl in all, on 1.31 nm², which makes 0.76 of the added species per nm². A terminal OH can lean over to bridge two Hf at almost no change of energy, so an adsorbate can move it. On the like face of ZrO₂ every OH is bridging.", "definition": "A binding energy is the energy that takes one electron out of that atom's core shell, with the other electrons relaxed and the nuclei held, as in the main line of an X-ray photoelectron spectrum (XPS). It counts from the clean face's vacuum level, with the substrate's own lines held where they are on the clean face, as spectra are aligned in practice. A measured spectrum counts from the sample's Fermi level, and so lies several eV lower, so it's the distances between the lines here, the substrate's included, that compare with one. A shift is this line less the other, so that a positive one is a higher binding energy. Its initial-state part is the change in the depth of the shell's Kohn–Sham level without a hole, and its final-state part is the rest, which is negative where the hole is better screened. Satellites, multiplets and vibrations are left out.", "method": "Plane-wave PAW DFT in VASP 6.6.1, in r²SCAN, HSE06 and PBEsol, all on that one structure, with a cutoff of 450 eV, real-space projectors, Gaussian smearing of 0.05 eV, the Γ point, and the Coulomb kernel cut off across the vacuum. The PAW files are H, O, Hf_sv_GW, Si_GW, C and Cl_GW. Each energy is the difference of two self-consistent total energies, with and without the hole (ΔSCF). The hole is spherical and has no spin, and the rest of the core is frozen. The runs have no spin. The electron leaves the slab. Our own classical correction turns the thin slab, with a hole in every cell, into a thick solid with one hole. It treats the hole as a charge in a layered dielectric (after Komsa and Pasquarello, Phys. Rev. Lett. 110, 095505, 2013), whose permittivity is the slab's own answer to a field in r²SCAN. With a hole the bands' fillings are held, with few or no empty bands, so VASP's warnings of too few bands and of their order are expected. The energy is minimised until a step gains under 3 meV, or for at most 16 steps (twice, if those still gain over 30), in PBEsol from the ground state's orbitals, and then in each other functional from the last one's. That aims at the state which grows out of the ground state, though where the hole pulls an empty level down, electrons can drift into it. Charges are Bader's, from critic2, and count the hole's own. They're only a rough guide to a shift, since a hole makes its atom's basin swell, and the border between two atoms of one element moves easily. So a species' gain of Bader electrons overstates what the hole draws from the slab, most of all where its atom is bonded to the surface. A bond here is a distance within about 0.4 Å of the sum of two covalent radii. For H that is 0.3 Å, so a line's fragment may be named without an H that bridges to the surface.", "scale": "The calculation gives only differences, so each functional is made to match one measured line of each element, which no shift depends on: Si 2p3/2 at 107.1 eV in SiH4 gas (our estimate from the 107.3 eV that Ozaki et al., 2016 give for Si 2p, which we take for the doublet's centre); Cl 2p3/2 at 207.39 eV in HCl gas (as given by Beach, 1985); C 1s at 290.84 eV in CH4 gas (as given by Wang and Chong, 2025); Hf 4f7/2 at 14.2 eV from the Fermi level in hafnium (as given by the X-Ray Data Booklet), with HSE06 made to match r²SCAN on HfCl4 gas instead; O 1s at 539.9 eV in H2O gas (as given by Ozaki et al., 2016). ", "known_errors": "Our lab check was on OH, water and small molecules on oxides, half of them on TiO₂. r²SCAN missed 14 measured shifts between two lines of one element in one sample by 0.30 eV on average, or 11% of their mean size (HSE06 by 0.31 eV and PBEsol by 0.29 eV), and by 1.1 at most, and had the right sign in 14 of the 14 of 0.2 eV or more. It missed 4 distances between lines of unlike elements by 0.34 eV on average, or 0.16% (HSE06 by 0.26 eV and PBEsol by 0.53 eV), and by 0.5 at most. That met our own marks. It had no case like this one, with such a species on this sort of substrate, so these values' errors may be larger. A transition metal's own line in a compound is less sure: r²SCAN missed 6 measured shifts of Ti, Cr, Fe and Co between gases by 0.45 eV on average, or 18% (HSE06 by 0.30 eV). The scale of Hf is set in a metallic crystal, and carries over to other materials less well. On such scales r²SCAN's binding energies of gases were off from measurements by -0.1 to +0.1 eV for Sn, -1.2 to -0.3 eV for Ti, -1.1 to -0.3 eV for Cr, +0.3 to +0.4 eV for Fe and +0.2 to +0.9 eV for Co (at most 0.3%), and no other element was tested. A distance between such a line and another element's has that error too, and shifts between like compounds should be surer. On the molecules by which we chose the PAW files, r²SCAN's shifts differed on average from those of all-electron PySCF, whose whole core relaxes, by 0.18 eV for Si (7%; 6 molecules; 0.11 eV in the final-state part alone), 0.09 eV for Cl (3%; 7 molecules; 0.03 eV in the final-state part alone), 0.05 eV for C (1%; 10 molecules; 0.03 eV in the final-state part alone), 0.04 eV for Hf (2%; 3 molecules; 0.25 eV in the final-state part alone) and 0.03 eV for O (2%; 8 molecules; 0.05 eV in the final-state part alone). In tests on a few insulators and semiconductors, a line moved by 0.03 eV on average and 0.16 at most with the holes twice as far apart, at the same coverage (21 holes, in PBEsol); by 0.03 eV on average and 0.10 at most with a thicker slab (9 holes, in PBEsol); by 0.01 eV on average and 0.08 at most with a finer k-mesh (15 holes, in PBEsol); by 0.03 eV on average and 0.13 at most with a cutoff of 600 eV and exact projectors (9 holes, in r²SCAN). Between our thin slabs of one compound, the distance of the substrate's own lines from each other varies by up to about 0.4 eV (0.7 in SrTiO₃). No shift of a surface species from a free molecule was checked against measurements, and such a one also has the error of the face's vacuum level. The lines are for this coverage, and include the field of the species in the other cells. In three PBEsol tests outside metals, a quarter of the coverage moved a line by 0.14 to 0.37 eV, or 14 to 27% of the species' change to the vacuum level. A line also depends on its structure: bonds 0.02 Å shorter moved one molecule's Hf 4f by 0.22 eV.", "substrate": {"about": "Its own lines are of a hole on one atom near the clean slab's middle, which is only 5 Å under its outermost atoms, moved by their initial-state shifts to the mean of that element's atoms there.", "binding_energy_eV": {"Hf 4f7/2": {"r²SCAN": 21.33, "HSE06": 21.31, "PBEsol": 20.97}, "O 1s": {"r²SCAN": 535.2, "HSE06": 535.2, "PBEsol": 535.35}}, "standard_deviation_of_those_atoms'_levels_in_r²SCAN_eV": {"Hf": 0.05, "O": 0.21}, "electronic_permittivity_in_the_slab's_middle_in_r²SCAN": 4.5, "change_of_the_vacuum_level_from_the_clean_face's_in_r²SCAN_eV": 0.1}, "lines": [{"line": "Si 2p3/2", "atom": "Si1", "which_is": "Si in C3H7Cl2Si, bonded to C and 2 Cl, and to O of the surface", "atoms_like_it_with_itself": 1, "bond_lengths_ang": {"C": [1.84], "Cl": [2.08, 2.12], "surface O": [1.58]}, "height_over_the_clean_face's_outermost_heavy_atom_ang": 1.4, "binding_energy_eV": {"r²SCAN": 107.34, "HSE06": 107.43, "PBEsol": 107.19}, "shifts": [{"from": "free Si(nPr)Cl3's Si bonded to C and 3 Cl", "eV": {"r²SCAN": -1.56, "HSE06": -1.55, "PBEsol": -1.57}, "initial-state_part_in_r²SCAN_eV": -0.61, "final-state_part_in_r²SCAN_eV": -0.95}], "in_r²SCAN": {"bader_charge_without_and_with_the_hole_e": [2.91, 2.36], "species'_gain_of_bader_electrons_with_the_hole": 0.31, "correction_for_the_hole's_images_already_included_eV": 2.79}}, {"line": "Cl 2p3/2", "atom": "Cl2", "which_is": "Cl, bonded to Hf of the surface", "atoms_like_it_with_itself": 1, "bond_lengths_ang": {"surface Hf": [2.48]}, "hydrogen_bonds": ["accepted from O, 2.31 Å from the H"], "height_over_the_clean_face's_outermost_heavy_atom_ang": 0.9, "binding_energy_eV": {"r²SCAN": 202.83, "HSE06": 202.82, "PBEsol": 202.91}, "shifts": [{"from": "free Si(nPr)Cl3's Cl bonded to Si", "eV": {"r²SCAN": -3.32, "HSE06": -3.33, "PBEsol": -3.22}, "initial-state_part_in_r²SCAN_eV": -1.88, "final-state_part_in_r²SCAN_eV": -1.44}], "in_r²SCAN": {"bader_charge_without_and_with_the_hole_e": [-0.69, 0.04], "species'_gain_of_bader_electrons_with_the_hole": 0.22, "correction_for_the_hole's_images_already_included_eV": 2.64}}, {"line": "C 1s", "atom": "C3", "which_is": "C in C3H7Cl2Si, bonded to 2 H, C and Si", "atoms_like_it_with_itself": 1, "bond_lengths_ang": {"H": [1.1, 1.1], "C": [1.54], "Si": [1.84]}, "height_over_the_clean_face's_outermost_heavy_atom_ang": 2.8, "binding_energy_eV": {"r²SCAN": 289.27, "HSE06": 289.34, "PBEsol": 289.37}, "shifts": [{"from": "free Si(nPr)Cl3's C bonded to 2 H, C and Si", "eV": {"r²SCAN": -1.34, "HSE06": -1.33, "PBEsol": -1.33}, "initial-state_part_in_r²SCAN_eV": -0.41, "final-state_part_in_r²SCAN_eV": -0.93}], "in_r²SCAN": {"bader_charge_without_and_with_the_hole_e": [-0.73, -1.4], "species'_gain_of_bader_electrons_with_the_hole": 0.15, "correction_for_the_hole's_images_already_included_eV": 2.97}}, {"line": "Cl 2p3/2", "atom": "Cl4", "which_is": "Cl in C3H7Cl2Si, bonded to Si, and to Hf of the surface", "atoms_like_it_with_itself": 1, "bond_lengths_ang": {"Si": [2.12], "surface Hf": [2.84]}, "height_over_the_clean_face's_outermost_heavy_atom_ang": 1.0, "binding_energy_eV": {"r²SCAN": 205.04, "HSE06": 205.03, "PBEsol": 204.98}, "shifts": [{"from": "free Si(nPr)Cl3's Cl bonded to Si", "eV": {"r²SCAN": -1.11, "HSE06": -1.11, "PBEsol": -1.15}, "initial-state_part_in_r²SCAN_eV": 0.19, "final-state_part_in_r²SCAN_eV": -1.3}], "in_r²SCAN": {"bader_charge_without_and_with_the_hole_e": [-0.76, -0.02], "species'_gain_of_bader_electrons_with_the_hole": 0.16, "correction_for_the_hole's_images_already_included_eV": 2.73}}, {"line": "Cl 2p3/2", "atom": "Cl5", "which_is": "Cl in C3H7Cl2Si, bonded to Si", "atoms_like_it_with_itself": 1, "bond_lengths_ang": {"Si": [2.08]}, "hydrogen_bonds": ["accepted from O, 2.41 Å from the H"], "height_over_the_clean_face's_outermost_heavy_atom_ang": 2.3, "binding_energy_eV": {"r²SCAN": 205.11, "HSE06": 205.11, "PBEsol": 205.07}, "shifts": [{"from": "free Si(nPr)Cl3's Cl bonded to Si", "eV": {"r²SCAN": -1.04, "HSE06": -1.03, "PBEsol": -1.06}, "initial-state_part_in_r²SCAN_eV": -0.02, "final-state_part_in_r²SCAN_eV": -1.02}], "in_r²SCAN": {"bader_charge_without_and_with_the_hole_e": [-0.76, 0.01], "species'_gain_of_bader_electrons_with_the_hole": 0.14, "correction_for_the_hole's_images_already_included_eV": 2.89}}, {"line": "C 1s", "atom": "C6", "which_is": "C in C3H7Cl2Si, bonded to 2 H and 2 C", "atoms_like_it_with_itself": 1, "bond_lengths_ang": {"H": [1.09, 1.09], "C": [1.52, 1.54]}, "height_over_the_clean_face's_outermost_heavy_atom_ang": 2.4, "binding_energy_eV": {"r²SCAN": 289.52, "HSE06": 289.56, "PBEsol": 289.57}, "shifts": [{"from": "free Si(nPr)Cl3's C bonded to 2 H and 2 C", "eV": {"r²SCAN": -1.49, "HSE06": -1.48, "PBEsol": -1.49}, "initial-state_part_in_r²SCAN_eV": -0.52, "final-state_part_in_r²SCAN_eV": -0.97}], "in_r²SCAN": {"bader_charge_without_and_with_the_hole_e": [0.06, -1.06], "species'_gain_of_bader_electrons_with_the_hole": 0.12, "correction_for_the_hole's_images_already_included_eV": 2.97}}, {"line": "C 1s", "atom": "C7", "which_is": "C in C3H7Cl2Si, bonded to 3 H and C", "atoms_like_it_with_itself": 1, "bond_lengths_ang": {"H": [1.09, 1.09, 1.09], "C": [1.52]}, "height_over_the_clean_face's_outermost_heavy_atom_ang": 3.4, "binding_energy_eV": {"r²SCAN": 289.48, "HSE06": 289.5, "PBEsol": 289.51}, "shifts": [{"from": "free Si(nPr)Cl3's C bonded to 3 H and C", "eV": {"r²SCAN": -1.3, "HSE06": -1.3, "PBEsol": -1.3}, "initial-state_part_in_r²SCAN_eV": -0.46, "final-state_part_in_r²SCAN_eV": -0.84}], "in_r²SCAN": {"bader_charge_without_and_with_the_hole_e": [0.03, -1.11], "species'_gain_of_bader_electrons_with_the_hole": 0.11, "correction_for_the_hole's_images_already_included_eV": 3.09}}, {"line": "Hf 4f7/2", "atom": "Hf8", "which_is": "surface Hf bonded to 6 O, and to Cl of the species", "atoms_like_it_with_itself": 2, "bond_lengths_ang": {"O": [1.99, 2.12, 2.16, 2.16, 2.19, 2.43], "species Cl": [2.48]}, "height_over_the_clean_face's_outermost_heavy_atom_ang": -1.5, "binding_energy_eV": {"r²SCAN": 21.41, "HSE06": 21.4, "PBEsol": 21.05}, "shifts": [{"from": "the substrate's own line", "eV": {"r²SCAN": 0.09, "HSE06": 0.09, "PBEsol": 0.08}, "initial-state_part_in_r²SCAN_eV": 0.01, "final-state_part_in_r²SCAN_eV": 0.08}], "in_r²SCAN": {"bader_charge_without_and_with_the_hole_e": [2.62, 2.74], "range_of_the_like_atoms'_initial-state_shifts_from_this_one_eV": [0.0, 0.06], "correction_for_the_hole's_images_already_included_eV": 2.44}}, {"line": "O 1s", "atom": "O9", "which_is": "surface O bonded to Hf, and to Si of the species", "atoms_like_it_with_itself": 1, "bond_lengths_ang": {"Hf": [2.04], "species Si": [1.58]}, "height_over_the_clean_face's_outermost_heavy_atom_ang": 0.1, "binding_energy_eV": {"r²SCAN": 535.9, "HSE06": 535.86, "PBEsol": 535.97}, "shifts": [{"from": "the substrate's own line", "eV": {"r²SCAN": 0.7, "HSE06": 0.67, "PBEsol": 0.62}, "initial-state_part_in_r²SCAN_eV": 0.0, "final-state_part_in_r²SCAN_eV": 0.7}], "in_r²SCAN": {"bader_charge_without_and_with_the_hole_e": [-1.49, -0.86], "correction_for_the_hole's_images_already_included_eV": 2.64}}, {"line": "O 1s", "atom": "O10", "which_is": "surface O bonded to H and 3 Hf", "atoms_like_it_with_itself": 1, "bond_lengths_ang": {"H": [0.98], "Hf": [2.21, 2.33, 2.43]}, "hydrogen_bonds": ["donated to Cl, 2.31 Å from the H"], "height_over_the_clean_face's_outermost_heavy_atom_ang": -1.1, "binding_energy_eV": {"r²SCAN": 536.89, "HSE06": 536.9, "PBEsol": 536.87}, "shifts": [{"from": "the substrate's own line", "eV": {"r²SCAN": 1.69, "HSE06": 1.7, "PBEsol": 1.53}, "initial-state_part_in_r²SCAN_eV": 0.85, "final-state_part_in_r²SCAN_eV": 0.84}], "in_r²SCAN": {"bader_charge_without_and_with_the_hole_e": [-1.38, -0.93], "correction_for_the_hole's_images_already_included_eV": 2.46}}], "agreement_of_the_functionals": {"shifts_whose_sign_they_agree_on": 9, "shifts_whose_sign_they_disagree_on": 0, "other_shifts_within_0.1_eV_of_zero_in_one_or_more": 1, "their_mean_span": "0.05 eV, or 4% of the shifts' mean size"}, "clean_face's_top_atoms'_binding_energies_in_r²SCAN_eV": ["O bonded to H and Hf, 0.0 Å deep: 535.96", "Hf bonded to 7 O, 1.9 Å deep: 21.28", "Hf bonded to 7 O, 2.2 Å deep: 21.59", "O bonded to H and 2 Hf, 0.6 Å deep: 536.22", "O bonded to 3 Hf, 1.3 Å deep: 534.75", "O bonded to 3 Hf, 1.2 Å deep: 535.15", "Hf bonded to 6 O, 1.9 Å deep: 21.52", "O bonded to 4 Hf, 2.8 Å deep: 535.51", "O bonded to 3 Hf, 2.0 Å deep: 534.75", "O bonded to 3 Hf, 1.7 Å deep: 535.11", "O bonded to 3 Hf, 3.2 Å deep: 535.19"], "structure": {"about": "In Å, with z along the outward normal. The atoms with lines are numbered, and the rest of the species and the slab's nearest atoms follow.", "cell_ang": [[11.87, 0.0, 0.0], [-4.945, 11.033, 0.0], [0.0, 0.0, 26.0]], "atoms": ["Si1 0.00 0.00 0.00", "Cl2 3.57 1.27 -0.52", "C3 0.74 1.05 1.32", "Cl4 -1.82 0.96 -0.50", "Cl5 -0.59 -1.82 0.82", "C6 0.80 2.54 0.98", "C7 1.64 3.32 1.98", "Hf8 4.05 1.34 -2.96", "O9 0.80 -0.30 -1.33", "O10 3.07 -0.84 -2.58", "H 2.67 2.97 1.97", "H 1.25 3.20 3.00", "H 1.64 4.39 1.75", "H -0.22 2.95 0.95", "H 1.22 2.68 -0.02", "H 0.17 0.88 2.24", "H 1.75 0.66 1.49", "H 3.07 -0.71 -1.61", "O 5.27 2.84 -3.42", "Hf 0.94 -0.29 -3.36", "O 4.92 0.21 -4.52", "O 2.26 1.21 -4.15", "O 5.84 0.45 -2.14", "O 2.93 3.21 -2.69", "Hf 3.54 -2.83 -3.40", "H -0.23 -2.97 -1.27", "O 1.48 -2.24 -4.06", "H 6.30 1.10 -1.58", "O 0.09 4.10 -2.09", "O -0.99 -0.86 -3.37", "H 0.61 4.85 -1.69", "Hf -2.14 0.95 -3.33", "O -0.12 1.54 -3.32", "O 5.51 -2.21 -3.17", "H -4.07 2.86 -0.86", "O 8.51 -0.66 -2.67", "O -2.53 3.00 -2.82", "O -0.59 -3.28 -2.11", "H 2.14 6.35 -0.89", "Hf 6.71 -0.60 -3.70", "Hf 4.17 4.69 -3.40"]}, "run_times": ["the ground state of a slab in VASP, in PBEsol and then r²SCAN and then HSE06, with its answer to a field (140 atoms): 5,775 s on 16 vCPUs (AMD EPYC).", "a core hole of a slab in VASP, in PBEsol and then r²SCAN and then HSE06, 10 runs (140 atoms): 1,957 to 3,663 s each on 16 vCPUs (AMD EPYC, Intel Xeon)."]}